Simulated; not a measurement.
{"material": "MgIn on β-Ga₂O₃(001)", "family": "contacts to zinc oxide and gallium oxide", "design": {"semiconductor": "beta-Ga2O3", "face": "(001)", "contact": "MgIn"}, "name": "MgIn on β-Ga₂O₃(001)", "semiconductor": "beta-Ga2O3", "semiconductor_face": "(001)", "contact": "MgIn", "contact_structure": "relaxed from COD 1538230", "contact_space_group": "P4/mmm", "spin": "none, so any magnetic order is left out", "terminating_element": null, "segregated_element": null, "method": "Periodic cells of alternating semiconductor and contact, each with two interfaces and its own orientation of the contact, which takes the strain. The learned potential PET-MAD chose each cell's endings and arrangement. The DFT code then relaxed all but the semiconductor's middle in r²SCAN (PAW, 480 eV). A barrier joins r²SCAN's Fermi level to the bulk's HSE06 band edges through the electrostatic potential in that middle. It and the interface energy are means of the cell's two interfaces. The interface energy is against the bulk semiconductor and the strained contact, whose strain energy is the learned potential's, at the chemical potentials given, which are in the middle of any range that is left free, and against the pure element for any added atoms. That with no reservoir has each cell at the potentials that favour it least, of those that the two crystals allow. A relaxation has settled once its forces are under 0.12 eV/Å and the next step promises under 0.03 eV, or once they are under 0.35 eV/Å and two steps have gained under 0.03 eV.", "check_against_measurements": {"summary": "This method failed its comparison with measurements on such contacts. Against published electron barriers of 28 contacts on ZnO and β-Ga₂O₃, it was 0.57 eV off (root mean square), and 0.28 eV too low on average. The difference between two contacts was 0.75 eV off, which is worse than the 0.25 eV of predicting none, as it makes barriers vary with the metal far more than measured ones do. Compounds and interface energies are unchecked. That comparison came before the search was made to favour stoichiometric faces, and a rerun of most of its cases was still worse than predicting none. The calculated gaps of ZnO and β-Ga₂O₃ are only 2.50 and 4.19 eV, against a measured 3.35 (as quoted in Allen's thesis, University of Canterbury, 2008) and 4.88 (as quoted by Mock et al., Physical Review B 96, 245205, 2017), so hole barriers are probably too low. So these values are this method's, and aren't known to be a real contact's.", "properties": {}}, "notes": ["every interface is clean and at 0 K; the search lets the outer 3 to 4 Å of each crystal mix, which for a reactive metal can take up most or all of the contact, as that may be only 11 Å thick", "the search is short and can miss the lowest arrangement, and the barriers have no image lowering or band bending", "the k-mesh is shifted to leave out the zone's centre, so states at a band's very edge aren't sampled; a negative barrier means that the Fermi level lies in the band, and its size is rough", "in choosing the cells, any more or less O than a stoichiometric face has was priced at whichever end of the semiconductor's range of chemical potentials favours it least"], "caution": "Some of these results are doubtful; see the notes after them.", "electron_barrier_eV": -0.08, "hole_barrier_eV": 4.27, "hse06_band_gap_eV": 4.19, "interface_energy_J_per_m2": -2.49, "interface_energy_with_no_reservoir_J_per_m2": -0.88, "values_are": "means over the cells", "cells_without_a_result": 0, "barrier_standard_error_eV": 0.16, "barrier_standard_error_is": "from the 0.27 eV by which such a contact's cells usually scatter", "chemical_potentials_against_the_elements_eV": {"Ga": -2.61, "O": -1.74, "Mg": -0.14, "In": -0.14}, "cells": [{"contact_face": "(001)", "contact_strains_percent": [-4.7, -5.5], "area_angstrom2": 74.5, "formula": "Ga64In24Mg31O106", "electron_barrier_eV": -0.04, "hole_barrier_eV": 4.22, "interface_energy_J_per_m2": -3.02, "rough_electron_barriers_at_the_semiconductors_upper_and_lower_faces_from_the_field_in_its_middle_eV": [0.03, -0.1], "k_mesh": [4, 2, 1], "largest_force_eV_per_angstrom": 0.062, "relaxation_settled": true, "thickest_mixed_layer_angstrom": 0.9, "contact_atoms": 55, "contact_atoms_over_3.6_angstrom_from_the_semiconductors": 28, "structure_from_the_learned_potential": {"lattice_angstrom": [[-6.077, 0.0, 0.0], [0.0, -12.256, 0.0], [-2.931, -6.002, 39.041]], "species": ["In", "In", "In", "In", "In", "In", "In", "In", "O", "Mg", "Mg", "Mg", "Mg", "Mg", "Mg", "Mg", "Mg", "O", "O", "O", "O", "O", "O", "O", "O", "Ga", "Ga", "Ga", "Ga", "O", "O", "O", "O", "Ga", "Ga", "Ga", "Ga", "O", "O", "O", "O", "O", "O", "O", "O", "Ga", "Ga", "Ga", "Ga", "O", "O", "O", "O", "Ga", "Ga", "Ga", "Ga", "O", "O", "O", "O", "O", "O", "O", "O", "Ga", "Ga", "Ga", "Ga", "O", "O", "O", "O", "Ga", "Ga", "Ga", "Ga", "O", "O", "O", "O", "O", "O", "O", "O", "Ga", "Ga", "Ga", "Ga", "O", "O", "O", "O", "Ga", "Ga", "Ga", "Ga", "O", "O", "O", "O", "O", "O", "O", "O", "Ga", "Ga", "Ga", "Ga", "O", "O", "O", "O", "Ga", "Ga", "Ga", "Ga", "O", "O", "O", "O", "O", "O", "O", "O", "Ga", "Ga", "Ga", "Ga", "O", "O", "O", "O", "Ga", "Ga", "Ga", "Ga", "O", "O", "O", "O", "O", "O", "O", "O", "Ga", "Ga", "Ga", "Ga", "O", "O", "O", "O", "Ga", "Ga", "Ga", "Ga", "O", "O", "O", "O", "O", "O", "O", "O", "Ga", "Ga", "Ga", "Ga", "O", "O", "O", "Ga", "Ga", "Ga", "O", "Ga", "O", "O", "O", "O", "O", "O", "O", "O", "Mg", "Mg", "Mg", "Mg", "Mg", "Mg", "Mg", "O", "In", "In", "In", "In", "In", "In", "In", "In", "Mg", "Mg", "Mg", "Mg", "Mg", "Mg", "Mg", "Mg", "In", "In", "In", "In", "In", "In", "In", "In", "Mg", "Mg", "Mg", "Mg", "Mg", "Mg", "Mg", "Mg"], "cartesian_positions_angstrom": [[-5.061, -6.005, -15.158], [-5.229, -2.904, -15.082], [-2.193, -2.979, -15.014], [-5.522, -9.07, -14.974], [-2.492, -9.059, -14.952], [-1.959, -6.011, -14.82], [-5.616, -12.123, -14.727], [-2.574, -12.157, -14.732], [-4.773, -5.742, -12.975], [-4.254, -10.5, -12.476], [-1.219, -10.469, -12.459], [-0.17, -4.515, -12.392], [-3.327, -4.504, -12.393], [-4.61, -1.343, -12.295], [-1.57, -1.363, -12.291], [-3.006, -7.359, -12.266], [-5.934, -7.332, -12.264], [-0.051, -2.527, -11.785], [-1.425, -8.51, -11.779], [-3.109, -2.519, -11.782], [-4.47, -8.579, -11.763], [-4.489, -12.056, -10.961], [-1.45, -12.071, -10.961], [-3.054, -5.94, -10.832], [-0.117, -5.952, -10.794], [-1.48, -8.94, -9.985], [-4.52, -8.99, -9.961], [-3.07, -2.865, -9.958], [-0.028, -2.867, -9.958], [-6.053, -9.988, -9.934], [-2.986, -9.987, -9.929], [-4.586, -3.879, -9.898], [-1.55, -3.851, -9.844], [-2.986, -11.87, -9.641], [-6.031, -11.87, -9.638], [-4.611, -5.758, -9.571], [-1.574, -5.744, -9.546], [-6.052, -1.416, -8.875], [-3.026, -1.413, -8.873], [-4.574, -7.569, -8.838], [-1.541, -7.568, -8.806], [-4.544, -11.646, -8.207], [-1.504, -11.657, -8.202], [-3.058, -5.528, -8.143], [-0.005, -5.528, -8.134], [-4.548, -1.229, -7.393], [-1.51, -1.232, -7.387], [-3.046, -7.385, -7.368], [-0.012, -7.381, -7.366], [-4.55, -3.168, -7.212], [-0.006, -9.323, -7.212], [-3.048, -9.326, -7.21], [-1.512, -3.166, -7.188], [-1.526, -10.325, -6.835], [-4.566, -10.326, -6.829], [-3.033, -4.177, -6.818], [-6.068, -4.176, -6.815], [-4.564, -7.047, -6.268], [-3.032, -0.893, -6.277], [-1.528, -7.038, -6.263], [0.009, -0.895, -6.278], [-4.56, -10.771, -5.069], [-3.039, -4.634, -5.064], [-1.521, -10.768, -5.072], [0.002, -4.634, -5.062], [-4.557, -7.505, -4.484], [-3.038, -1.377, -4.484], [-1.519, -7.505, -4.484], [0.0, -1.377, -4.484], [-4.557, -2.371, -4.196], [-3.038, -8.498, -4.196], [-1.519, -2.371, -4.196], [0.0, -8.498, -4.196], [-4.557, -4.28, -3.866], [-3.038, -10.408, -3.866], [-1.519, -4.28, -3.866], [0.0, -10.408, -3.866], [-4.557, -6.171, -3.178], [-3.038, -0.043, -3.178], [-1.519, -6.171, -3.178], [0.0, -0.043, -3.178], [-4.557, -10.242, -2.462], [-3.038, -4.115, -2.462], [-1.519, -10.242, -2.462], [0.0, -4.115, -2.462], [-4.557, -12.133, -1.775], [-3.038, -6.005, -1.775], [-1.519, -12.133, -1.775], [0.0, -6.005, -1.775], [-4.557, -1.787, -1.445], [-3.038, -7.915, -1.445], [-1.519, -1.787, -1.445], [0.0, -7.915, -1.445], [-4.557, -8.908, -1.156], [-3.038, -2.78, -1.156], [-1.519, -8.908, -1.156], [0.0, -2.78, -1.156], [-4.557, -5.652, -0.616], [-3.038, -11.78, -0.616], [-1.519, -5.652, -0.616], [0.0, -11.78, -0.616], [-4.557, -9.376, 0.616], [-3.038, -3.248, 0.616], [-1.519, -9.376, 0.616], [0.0, -3.248, 0.616], [-4.557, -6.119, 1.156], [-3.038, -12.247, 1.156], [-1.519, -6.119, 1.156], [0.0, -12.247, 1.156], [-4.557, -0.985, 1.445], [-3.038, -7.113, 1.445], [-1.519, -0.985, 1.445], [0.0, -7.113, 1.445], [-4.557, -2.894, 1.775], [-3.038, -9.022, 1.775], [-1.519, -2.894, 1.775], [0.0, -9.022, 1.775], [-4.557, -4.785, 2.462], [-3.038, -10.913, 2.462], [-1.519, -4.785, 2.462], [0.0, -10.913, 2.462], [-4.557, -8.857, 3.178], [-3.038, -2.729, 3.178], [-1.519, -8.857, 3.178], [0.0, -2.729, 3.178], [-4.557, -10.747, 3.866], [-3.038, -4.619, 3.866], [-1.519, -10.747, 3.866], [0.0, -4.619, 3.866], [-4.557, -0.401, 4.196], [-3.038, -6.529, 4.196], [-1.519, -0.401, 4.196], [0.0, -6.529, 4.196], [-4.557, -7.522, 4.484], [-3.038, -1.394, 4.484], [-1.519, -7.522, 4.484], [0.0, -1.394, 4.484], [-4.554, -4.271, 5.058], [-3.035, -10.374, 5.06], [-1.523, -4.28, 5.054], [-0.002, -10.37, 5.06], [-4.554, -7.999, 6.289], [-3.039, -1.851, 6.253], [-1.528, -7.993, 6.289], [0.009, -1.866, 6.249], [-1.522, -4.743, 6.81], [-4.556, -4.723, 6.815], [-3.032, -10.822, 6.824], [-0.001, -10.811, 6.827], [-6.072, -5.741, 7.162], [-4.559, -11.805, 7.17], [-1.512, -11.818, 7.195], [-3.047, -5.728, 7.247], [-1.51, -1.51, 7.347], [-4.556, -1.49, 7.357], [-0.006, -7.656, 7.406], [-3.039, -7.662, 7.427], [-1.533, -3.372, 8.077], [-4.532, -3.377, 8.129], [-0.016, -9.492, 8.209], [-3.038, -9.52, 8.222], [-3.05, -1.274, 8.764], [-6.042, -1.34, 8.76], [-4.563, -7.499, 8.899], [-1.551, -7.462, 8.922], [-3.001, -3.109, 9.462], [-6.052, -3.158, 9.579], [-4.596, -9.332, 9.637], [-1.545, -9.291, 9.648], [-0.009, -5.058, 9.814], [-4.587, -11.219, 9.929], [-1.477, -11.192, 9.983], [-4.576, -6.044, 9.982], [-3.025, -12.188, 9.985], [0.003, -0.041, 10.005], [-3.045, -4.993, 10.048], [-1.514, -6.031, 10.106], [-1.505, -2.766, 10.618], [-4.527, -2.931, 10.782], [-3.107, -9.196, 10.978], [-0.031, -9.135, 10.977], [-3.059, -0.304, 11.793], [-4.48, -6.407, 11.806], [-0.028, -0.457, 11.812], [-1.531, -6.607, 11.819], [-3.608, -4.411, 12.03], [-1.62, -1.68, 12.219], [-3.041, -7.67, 12.283], [-6.024, -7.562, 12.289], [-4.482, -1.613, 12.31], [-0.314, -10.744, 12.351], [-3.345, -10.702, 12.489], [-3.01, -2.858, 13.062], [-4.962, -8.984, 14.764], [-1.914, -9.041, 14.779], [-5.507, -2.85, 15.011], [-5.034, -12.036, 14.982], [-5.169, -5.884, 15.051], [-1.986, -12.066, 15.05], [-2.132, -5.968, 15.073], [-2.399, -2.926, 15.115], [-0.678, -1.315, 17.348], [-0.488, -10.496, 17.182], [-0.605, -7.46, 17.24], [-0.73, -4.407, 17.36], [-3.737, -1.304, 17.291], [-3.531, -10.479, 17.158], [-3.651, -7.442, 17.259], [-3.791, -4.389, 17.347], [-2.225, -2.864, 19.56], [-2.142, -12.026, 19.548], [-2.107, -8.977, 19.459], [-2.191, -5.912, 19.63], [-5.25, -2.875, 19.608], [-5.17, -12.035, 19.538], [-5.141, -8.98, 19.472], [-5.227, -5.916, 19.63], [-0.648, -1.345, 21.764], [-0.516, -10.487, 21.765], [-0.616, -7.433, 21.811], [-0.842, -4.41, 21.958], [-3.707, -1.315, 21.803], [-3.585, -10.483, 21.783], [-3.656, -7.428, 21.834], [-3.88, -4.398, 21.964]]}, "structure_relaxed_in_r2scan": {"lattice_angstrom": [[-6.077, 0.0, 0.0], [0.0, -12.256, 0.0], [-2.858, -6.406, 38.85]], "species": ["In", "In", "In", "In", "In", "In", "In", "In", "O", "Mg", "Mg", "Mg", "Mg", "Mg", "Mg", "Mg", "Mg", "O", "O", "O", "O", "O", "O", "O", "O", "Ga", "Ga", "Ga", "Ga", "O", "O", "O", "O", "Ga", "Ga", "Ga", "Ga", "O", "O", "O", "O", "O", "O", "O", "O", "Ga", "Ga", "Ga", "Ga", "O", "O", "O", "O", "Ga", "Ga", "Ga", "Ga", "O", "O", "O", "O", "O", "O", "O", "O", "Ga", "Ga", "Ga", "Ga", "O", "O", "O", "O", "Ga", "Ga", "Ga", "Ga", "O", "O", "O", "O", "O", "O", "O", "O", "Ga", "Ga", "Ga", "Ga", "O", "O", "O", "O", "Ga", "Ga", "Ga", "Ga", "O", "O", "O", "O", "O", "O", "O", "O", "Ga", "Ga", "Ga", "Ga", "O", "O", "O", "O", "Ga", "Ga", "Ga", "Ga", "O", "O", "O", "O", "O", "O", "O", "O", "Ga", "Ga", "Ga", "Ga", "O", "O", "O", "O", "Ga", "Ga", "Ga", "Ga", "O", "O", "O", "O", "O", "O", "O", "O", "Ga", "Ga", "Ga", "Ga", "O", "O", "O", "O", "Ga", "Ga", "Ga", "Ga", "O", "O", "O", "O", "O", "O", "O", "O", "Ga", "Ga", "Ga", "Ga", "O", "O", "O", "Ga", "Ga", "Ga", "O", "Ga", "O", "O", "O", "O", "O", "O", "O", "O", "Mg", "Mg", "Mg", "Mg", "Mg", "Mg", "Mg", "O", "In", "In", "In", "In", "In", "In", "In", "In", "Mg", "Mg", "Mg", "Mg", "Mg", "Mg", "Mg", "Mg", "In", "In", "In", "In", "In", "In", "In", "In", "Mg", "Mg", "Mg", "Mg", "Mg", "Mg", "Mg", "Mg"], "cartesian_positions_angstrom": [[-5.167, -5.701, -15.235], [-5.283, -2.584, -15.183], [-2.286, -2.628, -15.054], [-5.463, -8.695, -15.092], [-2.523, -8.652, -15.142], [-2.095, -5.682, -14.876], [-5.56, -11.864, -14.794], [-2.548, -11.879, -14.76], [-4.952, -5.497, -12.972], [-4.169, -10.515, -12.438], [-1.083, -9.958, -13.084], [-0.278, -4.083, -13.001], [-3.406, -4.488, -12.303], [-4.578, -1.298, -12.412], [-1.576, -1.199, -12.327], [-2.981, -7.345, -12.356], [-5.914, -7.142, -12.272], [-0.057, -2.428, -11.834], [-1.39, -8.421, -11.829], [-3.087, -2.488, -11.793], [-4.474, -8.537, -11.796], [-4.488, -12.108, -10.904], [-1.483, -12.27, -10.741], [-3.063, -5.989, -10.814], [-0.041, -6.147, -10.6], [-1.475, -8.973, -10.078], [-4.533, -8.968, -10.008], [-3.035, -2.848, -9.988], [-0.009, -2.888, -10.054], [-6.045, -10.001, -9.901], [-3.003, -9.999, -9.978], [-4.553, -3.886, -9.918], [-1.53, -3.874, -9.836], [-2.986, -11.897, -9.619], [-6.031, -11.914, -9.662], [-4.59, -5.779, -9.551], [-1.555, -5.787, -9.564], [-6.03, -1.492, -8.84], [-3.042, -1.469, -8.799], [-4.538, -7.624, -8.772], [-1.556, -7.646, -8.79], [-4.548, -11.678, -8.177], [-1.511, -11.684, -8.134], [-3.04, -5.558, -8.128], [0.003, -5.56, -8.066], [-4.551, -1.274, -7.416], [-1.509, -1.261, -7.403], [-3.04, -7.434, -7.393], [-0.007, -7.411, -7.384], [-4.545, -3.205, -7.129], [-0.002, -9.343, -7.122], [-3.047, -9.363, -7.133], [-1.513, -3.189, -7.111], [-1.521, -10.353, -6.826], [-4.567, -10.364, -6.833], [-3.028, -4.212, -6.822], [-6.07, -4.199, -6.807], [-4.554, -7.062, -6.249], [-3.038, -0.914, -6.256], [-1.529, -7.062, -6.251], [0.012, -0.92, -6.262], [-4.56, -10.769, -5.037], [-3.036, -4.636, -5.034], [-1.519, -10.765, -5.032], [0.001, -4.631, -5.024], [-4.557, -7.505, -4.484], [-3.038, -1.377, -4.484], [-1.519, -7.505, -4.484], [0.0, -1.377, -4.484], [-4.557, -2.371, -4.196], [-3.038, -8.498, -4.196], [-1.519, -2.371, -4.196], [0.0, -8.498, -4.196], [-4.557, -4.28, -3.866], [-3.038, -10.408, -3.866], [-1.519, -4.28, -3.866], [0.0, -10.408, -3.866], [-4.557, -6.171, -3.178], [-3.038, -0.043, -3.178], [-1.519, -6.171, -3.178], [0.0, -0.043, -3.178], [-4.557, -10.242, -2.462], [-3.038, -4.115, -2.462], [-1.519, -10.242, -2.462], [0.0, -4.115, -2.462], [-4.557, -12.133, -1.775], [-3.038, -6.005, -1.775], [-1.519, -12.133, -1.775], [0.0, -6.005, -1.775], [-4.557, -1.787, -1.445], [-3.038, -7.915, -1.445], [-1.519, -1.787, -1.445], [0.0, -7.915, -1.445], [-4.557, -8.908, -1.156], [-3.038, -2.78, -1.156], [-1.519, -8.908, -1.156], [0.0, -2.78, -1.156], [-4.557, -5.652, -0.616], [-3.038, -11.78, -0.616], [-1.519, -5.652, -0.616], [0.0, -11.78, -0.616], [-4.557, -9.376, 0.616], [-3.038, -3.248, 0.616], [-1.519, -9.376, 0.616], [0.0, -3.248, 0.616], [-4.557, -6.119, 1.156], [-3.038, -12.247, 1.156], [-1.519, -6.119, 1.156], [0.0, -12.247, 1.156], [-4.557, -0.985, 1.445], [-3.038, -7.113, 1.445], [-1.519, -0.985, 1.445], [0.0, -7.113, 1.445], [-4.557, -2.894, 1.775], [-3.038, -9.022, 1.775], [-1.519, -2.894, 1.775], [0.0, -9.022, 1.775], [-4.557, -4.785, 2.462], [-3.038, -10.913, 2.462], [-1.519, -4.785, 2.462], [0.0, -10.913, 2.462], [-4.557, -8.857, 3.178], [-3.038, -2.729, 3.178], [-1.519, -8.857, 3.178], [0.0, -2.729, 3.178], [-4.557, -10.747, 3.866], [-3.038, -4.619, 3.866], [-1.519, -10.747, 3.866], [0.0, -4.619, 3.866], [-4.557, -0.401, 4.196], [-3.038, -6.529, 4.196], [-1.519, -0.401, 4.196], [0.0, -6.529, 4.196], [-4.557, -7.522, 4.484], [-3.038, -1.394, 4.484], [-1.519, -7.522, 4.484], [0.0, -1.394, 4.484], [-4.555, -4.285, 5.037], [-3.036, -10.385, 5.031], [-1.524, -4.292, 5.033], [-0.002, -10.384, 5.034], [-4.56, -7.984, 6.267], [-3.043, -1.864, 6.236], [-1.53, -7.984, 6.266], [0.003, -1.879, 6.234], [-1.529, -4.735, 6.817], [-4.564, -4.72, 6.822], [-3.035, -10.819, 6.823], [-0.001, -10.812, 6.829], [-6.081, -5.738, 7.107], [-4.559, -11.825, 7.076], [-1.516, -11.836, 7.094], [-3.052, -5.727, 7.192], [-1.515, -1.517, 7.37], [-4.561, -1.498, 7.375], [-0.014, -7.656, 7.422], [-3.043, -7.667, 7.434], [-1.549, -3.371, 8.069], [-4.542, -3.375, 8.115], [-0.013, -9.484, 8.158], [-3.047, -9.504, 8.165], [-3.06, -1.277, 8.747], [-6.053, -1.322, 8.75], [-4.572, -7.478, 8.866], [-1.553, -7.455, 8.878], [-3.014, -3.107, 9.509], [-6.054, -3.152, 9.598], [-4.619, -9.326, 9.651], [-1.562, -9.287, 9.681], [-0.021, -5.058, 9.789], [-4.61, -11.222, 9.818], [-1.512, -11.201, 9.842], [-4.59, -6.053, 10.01], [-3.056, -12.17, 9.979], [-0.026, -0.007, 10.024], [-3.056, -4.995, 10.049], [-1.524, -6.04, 10.107], [-1.504, -2.736, 10.61], [-4.534, -2.918, 10.772], [-3.117, -9.185, 10.905], [-0.041, -9.131, 10.92], [-3.073, -0.291, 11.764], [-4.508, -6.439, 11.802], [-0.033, -0.432, 11.81], [-1.563, -6.665, 11.782], [-3.618, -4.475, 12.136], [-1.625, -1.653, 12.238], [-3.073, -7.721, 12.341], [-6.064, -7.593, 12.365], [-4.472, -1.606, 12.342], [-0.25, -10.757, 12.591], [-3.278, -10.723, 12.614], [-2.989, -2.857, 13.048], [-4.942, -8.985, 14.769], [-1.89, -9.047, 14.779], [-5.387, -2.898, 15.041], [-5.022, -12.105, 14.986], [-5.14, -5.901, 15.011], [-1.983, -12.112, 15.044], [-2.093, -5.985, 14.983], [-2.308, -2.962, 15.119], [-0.636, -1.322, 17.26], [-0.485, -10.508, 17.089], [-0.577, -7.505, 17.122], [-0.68, -4.467, 17.238], [-3.69, -1.324, 17.21], [-3.53, -10.488, 17.083], [-3.613, -7.492, 17.137], [-3.741, -4.444, 17.226], [-2.216, -2.903, 19.441], [-2.123, -12.043, 19.364], [-2.106, -8.994, 19.337], [-2.18, -5.948, 19.438], [-5.235, -2.912, 19.454], [-5.148, -12.056, 19.388], [-5.144, -9.005, 19.351], [-5.21, -5.946, 19.466], [-0.648, -1.38, 21.538], [-0.528, -10.526, 21.6], [-0.605, -7.456, 21.652], [-0.765, -4.481, 21.754], [-3.719, -1.367, 21.615], [-3.608, -10.518, 21.618], [-3.662, -7.458, 21.672], [-3.803, -4.466, 21.802]]}}, {"contact_face": "(100)", "contact_strains_percent": [5.3, -6.0], "area_angstrom2": 55.9, "formula": "Ga49In16Mg22O78", "electron_barrier_eV": -0.04, "hole_barrier_eV": 4.23, "interface_energy_J_per_m2": -2.06, "rough_electron_barriers_at_the_semiconductors_upper_and_lower_faces_from_the_field_in_its_middle_eV": [0.01, -0.1], "k_mesh": [4, 4, 1], "largest_force_eV_per_angstrom": 0.068, "relaxation_settled": true, "thickest_mixed_layer_angstrom": 2.0, "contact_atoms": 38, "contact_atoms_over_3.6_angstrom_from_the_semiconductors": 19, "structure_from_the_learned_potential": {"lattice_angstrom": [[-1.519, 6.128, 0.0], [-9.115, 0.0, 0.0], [-3.777, 1.702, 39.093]], "species": ["Mg", "Mg", "Mg", "Mg", "In", "In", "In", "In", "Ga", "Mg", "Mg", "Mg", "Mg", "Mg", "O", "O", "O", "O", "O", "O", "O", "Ga", "O", "Ga", "Ga", "O", "Ga", "Ga", "Ga", "O", "O", "O", "O", "O", "O", "Ga", "Ga", "Ga", "O", "O", "O", "Ga", "Ga", "Ga", "O", "O", "O", "O", "O", "O", "Ga", "Ga", "Ga", "O", "O", "O", "Ga", "Ga", "Ga", "O", "O", "O", "O", "O", "O", "Ga", "Ga", "Ga", "O", "O", "O", "Ga", "Ga", "Ga", "O", "O", "O", "O", "O", "O", "Ga", "Ga", "Ga", "O", "O", "O", "Ga", "Ga", "Ga", "O", "O", "O", "O", "O", "O", "Ga", "Ga", "Ga", "O", "O", "O", "Ga", "Ga", "Ga", "O", "O", "O", "O", "O", "O", "Ga", "Ga", "Ga", "O", "O", "O", "Ga", "Ga", "Ga", "O", "O", "O", "O", "O", "O", "Ga", "Ga", "Ga", "O", "Ga", "Ga", "O", "O", "Ga", "O", "O", "O", "O", "O", "O", "Mg", "Mg", "Mg", "Mg", "Mg", "In", "In", "In", "In", "Mg", "Mg", "Mg", "Mg", "In", "In", "In", "In", "Mg", "Mg", "Mg", "Mg", "In", "In", "In", "In"], "cartesian_positions_angstrom": [[-7.569, 5.476, -16.671], [-1.804, 1.427, -16.621], [-2.527, 4.528, -16.58], [-6.846, 2.377, -16.394], [-9.296, 3.471, -15.022], [-4.131, 2.552, -14.996], [-4.87, 5.602, -14.937], [-8.833, 0.412, -14.634], [-5.96, 0.574, -14.264], [-3.062, 4.801, -12.357], [-9.082, 4.971, -12.294], [-6.084, 5.205, -12.248], [-6.037, 2.334, -12.23], [-0.854, 1.737, -12.12], [-7.489, 3.802, -11.909], [-1.491, 3.692, -11.859], [-4.682, 3.823, -11.816], [-1.482, 0.158, -10.933], [-7.595, 0.028, -10.738], [-4.572, 0.182, -10.708], [-9.146, 2.273, -10.119], [-7.638, 3.352, -10.1], [-6.116, 2.287, -10.092], [-4.554, 3.302, -10.032], [-1.549, 3.354, -10.015], [-3.033, 2.313, -9.882], [-3.03, 0.404, -9.615], [-9.088, 0.372, -9.566], [-6.088, 0.376, -9.55], [-4.535, 4.693, -8.851], [-7.612, 4.643, -8.822], [-1.536, 4.686, -8.806], [-1.508, 0.611, -8.208], [-7.592, 0.62, -8.154], [-4.58, 0.602, -8.13], [-6.073, 4.873, -7.397], [-3.045, 4.862, -7.386], [-9.114, 4.862, -7.378], [-9.124, 2.92, -7.243], [-6.066, 2.936, -7.233], [-3.04, 2.933, -7.17], [-1.523, 1.927, -6.83], [-7.592, 1.96, -6.822], [-4.559, 1.935, -6.808], [-1.52, 5.222, -6.272], [-7.597, 5.197, -6.272], [-4.556, 5.224, -6.273], [-7.595, 1.502, -5.065], [-4.562, 1.486, -5.051], [-1.516, 1.485, -5.066], [-1.519, 4.751, -4.484], [-7.596, 4.751, -4.484], [-4.557, 4.751, -4.484], [-9.115, 3.757, -4.196], [-6.076, 3.757, -4.196], [-3.038, 3.757, -4.196], [-9.115, 1.848, -3.866], [-6.076, 1.848, -3.866], [-3.038, 1.848, -3.866], [-1.519, 6.085, -3.178], [-7.596, 6.085, -3.178], [-4.557, 6.085, -3.178], [-7.596, 2.013, -2.462], [-4.557, 2.013, -2.462], [-1.519, 2.013, -2.462], [-7.596, 0.123, -1.775], [-4.557, 0.123, -1.775], [-1.519, 0.123, -1.775], [-9.115, 4.341, -1.445], [-6.076, 4.341, -1.445], [-3.038, 4.341, -1.445], [-7.596, 3.348, -1.156], [-4.557, 3.348, -1.156], [-1.519, 3.348, -1.156], [-9.115, 0.476, -0.616], [-6.076, 0.476, -0.616], [-3.038, 0.476, -0.616], [-7.596, 2.88, 0.616], [-4.557, 2.88, 0.616], [-1.519, 2.88, 0.616], [-9.115, 0.008, 1.156], [-6.076, 0.008, 1.156], [-3.038, 0.008, 1.156], [-9.115, 5.143, 1.445], [-6.076, 5.143, 1.445], [-3.038, 5.143, 1.445], [-9.115, 3.233, 1.775], [-6.076, 3.233, 1.775], [-3.038, 3.233, 1.775], [-9.115, 1.343, 2.462], [-6.076, 1.343, 2.462], [-3.038, 1.343, 2.462], [-7.596, 3.399, 3.178], [-4.557, 3.399, 3.178], [-1.519, 3.399, 3.178], [-7.596, 1.509, 3.866], [-4.557, 1.509, 3.866], [-1.519, 1.509, 3.866], [-9.115, 5.727, 4.196], [-6.076, 5.727, 4.196], [-3.038, 5.727, 4.196], [-7.596, 4.734, 4.484], [-4.557, 4.734, 4.484], [-1.519, 4.734, 4.484], [-9.116, 1.865, 5.068], [-6.072, 1.879, 5.063], [-3.041, 1.851, 5.065], [-7.585, 4.252, 6.279], [-4.566, 4.292, 6.28], [-1.52, 4.262, 6.262], [-3.046, 1.394, 6.82], [-9.106, 1.412, 6.826], [-6.076, 1.442, 6.822], [-7.579, 0.413, 7.174], [-1.514, 0.427, 7.235], [-4.579, 0.428, 7.244], [-9.112, 4.599, 7.37], [-3.04, 4.623, 7.376], [-6.075, 4.619, 7.413], [-3.046, 2.759, 8.115], [-9.129, 2.737, 8.187], [-6.055, 2.75, 8.204], [-1.488, 4.801, 8.786], [-4.595, 4.861, 8.862], [-7.592, 4.744, 8.86], [-1.532, 2.962, 9.526], [-4.533, 3.016, 9.552], [-7.594, 2.943, 9.675], [-7.618, 1.047, 9.85], [-6.072, 0.083, 9.912], [-0.017, 0.029, 9.973], [-4.544, 1.119, 10.066], [-1.517, 1.092, 10.083], [-3.04, 0.041, 10.175], [-3.011, 3.318, 10.665], [-9.15, 3.189, 10.911], [-6.052, 3.079, 10.942], [-7.521, 5.772, 11.716], [-1.582, 5.784, 11.806], [-4.598, 5.534, 11.874], [-5.285, 1.518, 12.13], [-3.017, 4.452, 12.199], [-0.59, 1.628, 12.239], [-9.102, 4.747, 12.212], [-6.15, 4.496, 12.344], [-3.116, 2.289, 14.306], [-8.059, 3.706, 14.622], [-7.292, 0.81, 14.593], [-3.905, 5.466, 14.804], [-5.538, 3.105, 15.953], [-1.393, 4.639, 16.023], [-0.689, 1.567, 15.996], [-6.383, 6.162, 16.07], [-3.872, 5.398, 17.821], [-3.119, 2.347, 17.6], [-7.32, 0.803, 17.678], [-8.054, 3.864, 17.689], [-6.412, 6.118, 19.314], [-5.619, 3.043, 19.258], [-0.617, 1.647, 19.28], [-1.366, 4.702, 19.365], [-3.925, 5.224, 20.898], [-3.138, 2.194, 20.858], [-7.279, 0.86, 20.964], [-8.081, 3.918, 20.962]]}, "structure_relaxed_in_r2scan": {"lattice_angstrom": [[-1.519, 6.128, 0.0], [-9.115, 0.0, 0.0], [-3.728, 1.587, 38.905]], "species": ["Mg", "Mg", "Mg", "Mg", "In", "In", "In", "In", "Ga", "Mg", "Mg", "Mg", "Mg", "Mg", "O", "O", "O", "O", "O", "O", "O", "Ga", "O", "Ga", "Ga", "O", "Ga", "Ga", "Ga", "O", "O", "O", "O", "O", "O", "Ga", "Ga", "Ga", "O", "O", "O", "Ga", "Ga", "Ga", "O", "O", "O", "O", "O", "O", "Ga", "Ga", "Ga", "O", "O", "O", "Ga", "Ga", "Ga", "O", "O", "O", "O", "O", "O", "Ga", "Ga", "Ga", "O", "O", "O", "Ga", "Ga", "Ga", "O", "O", "O", "O", "O", "O", "Ga", "Ga", "Ga", "O", "O", "O", "Ga", "Ga", "Ga", "O", "O", "O", "O", "O", "O", "Ga", "Ga", "Ga", "O", "O", "O", "Ga", "Ga", "Ga", "O", "O", "O", "O", "O", "O", "Ga", "Ga", "Ga", "O", "O", "O", "Ga", "Ga", "Ga", "O", "O", "O", "O", "O", "O", "Ga", "Ga", "Ga", "O", "Ga", "Ga", "O", "O", "Ga", "O", "O", "O", "O", "O", "O", "Mg", "Mg", "Mg", "Mg", "Mg", "In", "In", "In", "In", "Mg", "Mg", "Mg", "Mg", "In", "In", "In", "In", "Mg", "Mg", "Mg", "Mg", "In", "In", "In", "In"], "cartesian_positions_angstrom": [[-7.564, 5.55, -16.645], [-1.833, 1.495, -16.579], [-2.566, 4.58, -16.518], [-6.876, 2.381, -16.312], [-9.264, 3.563, -15.074], [-4.212, 2.538, -15.046], [-4.872, 5.62, -14.928], [-8.894, 0.46, -14.607], [-5.969, 0.501, -14.22], [-3.048, 4.823, -12.469], [-9.058, 5.03, -12.34], [-6.082, 5.27, -12.278], [-6.028, 2.421, -12.367], [-0.896, 1.725, -12.193], [-7.476, 3.837, -11.897], [-1.479, 3.704, -11.876], [-4.662, 3.868, -11.812], [-1.477, 0.15, -10.881], [-7.585, -0.041, -10.672], [-4.542, 0.127, -10.646], [-9.133, 2.276, -10.101], [-7.619, 3.352, -10.126], [-6.099, 2.278, -10.095], [-4.545, 3.308, -10.068], [-1.536, 3.365, -10.057], [-3.022, 2.32, -9.856], [-3.0, 0.402, -9.623], [-9.087, 0.369, -9.587], [-6.074, 0.375, -9.562], [-4.529, 4.668, -8.816], [-7.597, 4.62, -8.792], [-1.534, 4.667, -8.786], [-1.504, 0.602, -8.171], [-7.591, 0.609, -8.126], [-4.582, 0.595, -8.094], [-6.071, 4.868, -7.415], [-3.044, 4.852, -7.404], [-9.11, 4.86, -7.398], [-9.124, 2.92, -7.172], [-6.066, 2.934, -7.162], [-3.038, 2.93, -7.096], [-1.522, 1.919, -6.829], [-7.591, 1.949, -6.823], [-4.558, 1.927, -6.806], [-1.519, 5.214, -6.257], [-7.597, 5.195, -6.254], [-4.554, 5.217, -6.256], [-7.595, 1.51, -5.039], [-4.561, 1.495, -5.023], [-1.516, 1.495, -5.038], [-1.519, 4.751, -4.484], [-7.596, 4.751, -4.484], [-4.557, 4.751, -4.484], [-9.115, 3.757, -4.196], [-6.076, 3.757, -4.196], [-3.038, 3.757, -4.196], [-9.115, 1.848, -3.866], [-6.076, 1.848, -3.866], [-3.038, 1.848, -3.866], [-1.519, 6.085, -3.178], [-7.596, 6.085, -3.178], [-4.557, 6.085, -3.178], [-7.596, 2.013, -2.462], [-4.557, 2.013, -2.462], [-1.519, 2.013, -2.462], [-7.596, 0.123, -1.775], [-4.557, 0.123, -1.775], [-1.519, 0.123, -1.775], [-9.115, 4.341, -1.445], [-6.076, 4.341, -1.445], [-3.038, 4.341, -1.445], [-7.596, 3.348, -1.156], [-4.557, 3.348, -1.156], [-1.519, 3.348, -1.156], [-9.115, 0.476, -0.616], [-6.076, 0.476, -0.616], [-3.038, 0.476, -0.616], [-7.596, 2.88, 0.616], [-4.557, 2.88, 0.616], [-1.519, 2.88, 0.616], [-9.115, 0.008, 1.156], [-6.076, 0.008, 1.156], [-3.038, 0.008, 1.156], [-9.115, 5.143, 1.445], [-6.076, 5.143, 1.445], [-3.038, 5.143, 1.445], [-9.115, 3.233, 1.775], [-6.076, 3.233, 1.775], [-3.038, 3.233, 1.775], [-9.115, 1.343, 2.462], [-6.076, 1.343, 2.462], [-3.038, 1.343, 2.462], [-7.596, 3.399, 3.178], [-4.557, 3.399, 3.178], [-1.519, 3.399, 3.178], [-7.596, 1.509, 3.866], [-4.557, 1.509, 3.866], [-1.519, 1.509, 3.866], [-9.115, 5.727, 4.196], [-6.076, 5.727, 4.196], [-3.038, 5.727, 4.196], [-7.596, 4.734, 4.484], [-4.557, 4.734, 4.484], [-1.519, 4.734, 4.484], [-9.114, 1.854, 5.038], [-6.075, 1.862, 5.033], [-3.043, 1.84, 5.036], [-7.59, 4.255, 6.259], [-4.57, 4.282, 6.256], [-1.522, 4.258, 6.244], [-3.048, 1.402, 6.826], [-9.113, 1.414, 6.828], [-6.082, 1.44, 6.821], [-7.586, 0.404, 7.1], [-1.519, 0.407, 7.123], [-4.581, 0.42, 7.168], [-9.12, 4.59, 7.392], [-3.045, 4.611, 7.398], [-6.076, 4.609, 7.425], [-3.06, 2.765, 8.09], [-9.137, 2.741, 8.156], [-6.061, 2.748, 8.167], [-1.492, 4.807, 8.783], [-4.611, 4.851, 8.833], [-7.602, 4.75, 8.833], [-1.529, 2.952, 9.576], [-4.546, 3.008, 9.573], [-7.605, 2.941, 9.697], [-7.629, 1.04, 9.806], [-6.082, 0.078, 9.924], [-0.046, 0.051, 9.994], [-4.555, 1.108, 10.029], [-1.562, 1.058, 9.895], [-3.055, 0.032, 10.188], [-3.024, 3.355, 10.638], [-9.153, 3.165, 10.9], [-6.064, 3.082, 10.906], [-7.529, 5.753, 11.697], [-1.604, 5.806, 11.801], [-4.611, 5.494, 11.86], [-5.351, 1.498, 12.223], [-3.025, 4.439, 12.237], [-0.319, 1.621, 12.547], [-9.122, 4.756, 12.258], [-6.164, 4.475, 12.388], [-3.086, 2.267, 14.239], [-8.046, 3.726, 14.607], [-7.291, 0.79, 14.593], [-3.905, 5.502, 14.881], [-5.536, 3.087, 15.804], [-1.376, 4.662, 15.941], [-0.645, 1.606, 15.935], [-6.411, 6.144, 16.011], [-3.851, 5.484, 17.811], [-3.099, 2.41, 17.448], [-7.324, 0.809, 17.598], [-8.053, 3.867, 17.604], [-6.44, 6.081, 19.233], [-5.617, 3.018, 19.142], [-0.569, 1.711, 19.211], [-1.336, 4.751, 19.321], [-3.924, 5.202, 20.77], [-3.129, 2.191, 20.667], [-7.228, 0.828, 20.851], [-8.059, 3.897, 20.822]]}}, {"contact_face": "(100)", "contact_strains_percent": [3.9, -4.7], "area_angstrom2": 55.9, "formula": "Ga48In13Mg19O78", "electron_barrier_eV": -0.17, "hole_barrier_eV": 4.36, "interface_energy_J_per_m2": -2.38, "rough_electron_barriers_at_the_semiconductors_upper_and_lower_faces_from_the_field_in_its_middle_eV": [-0.3, -0.04], "k_mesh": [4, 4, 1], "largest_force_eV_per_angstrom": 0.084, "relaxation_settled": true, "thickest_mixed_layer_angstrom": 0.0, "contact_atoms": 32, "contact_atoms_over_3.6_angstrom_from_the_semiconductors": 20, "structure_from_the_learned_potential": {"lattice_angstrom": [[4.557, 6.128, 0.0], [-4.557, 6.128, 0.0], [-1.788, 2.511, 37.038]], "species": ["Mg", "Mg", "Mg", "Mg", "In", "In", "In", "In", "Mg", "Mg", "Mg", "Mg", "Mg", "Mg", "O", "O", "O", "O", "O", "O", "Ga", "O", "O", "Ga", "Ga", "O", "Ga", "Ga", "Ga", "O", "O", "O", "O", "O", "O", "Ga", "Ga", "Ga", "O", "O", "O", "Ga", "Ga", "Ga", "O", "O", "O", "O", "O", "O", "Ga", "Ga", "Ga", "O", "O", "O", "Ga", "Ga", "Ga", "O", "O", "O", "O", "O", "O", "Ga", "Ga", "Ga", "O", "O", "O", "Ga", "Ga", "Ga", "O", "O", "O", "O", "O", "O", "Ga", "Ga", "Ga", "O", "O", "O", "Ga", "Ga", "Ga", "O", "O", "O", "O", "O", "O", "Ga", "Ga", "Ga", "O", "O", "O", "Ga", "Ga", "Ga", "O", "O", "O", "O", "O", "O", "Ga", "Ga", "Ga", "O", "O", "O", "Ga", "Ga", "Ga", "O", "O", "O", "O", "O", "O", "Ga", "Ga", "Ga", "O", "Ga", "Ga", "O", "O", "Ga", "O", "O", "O", "O", "O", "O", "Mg", "Mg", "Mg", "Mg", "Mg", "In", "In", "In", "In", "Mg", "Mg", "Mg", "Mg", "In", "In", "In", "In", "In"], "cartesian_positions_angstrom": [[3.047, 7.853, -16.658], [3.011, 4.708, -16.356], [-1.421, 7.71, -15.595], [-1.241, 4.838, -16.44], [0.842, 9.615, -15.228], [0.866, 3.259, -15.095], [-4.254, 6.467, -14.612], [1.161, 6.486, -14.614], [-1.522, 2.63, -13.65], [-3.119, 4.962, -12.344], [0.082, 4.96, -12.326], [3.035, 4.957, -12.285], [0.515, 7.885, -12.087], [1.007, 1.771, -12.102], [-1.52, 3.867, -12.01], [-0.009, 9.852, -11.807], [1.529, 3.73, -11.794], [0.01, 6.315, -10.868], [-3.051, 6.322, -10.882], [3.038, 6.103, -10.69], [-1.522, 3.295, -10.226], [1.496, 8.396, -10.129], [0.016, 2.27, -10.128], [-0.027, 9.482, -9.98], [1.545, 3.344, -9.967], [-1.515, 8.423, -9.882], [-1.522, 6.507, -9.616], [1.544, 6.504, -9.553], [-0.027, 0.381, -9.555], [-1.522, 4.646, -8.963], [0.023, 10.816, -8.784], [1.495, 4.685, -8.778], [-0.002, 6.726, -8.193], [-3.029, 6.727, -8.192], [3.033, 6.754, -8.152], [-3.041, 4.853, -7.407], [0.003, 4.859, -7.403], [3.038, 4.886, -7.336], [0.011, 2.922, -7.26], [1.507, 9.044, -7.266], [-1.521, 9.071, -7.184], [-0.007, 8.057, -6.829], [-3.034, 8.057, -6.827], [3.038, 8.094, -6.823], [-1.521, 5.178, -6.301], [0.013, 11.36, -6.27], [1.506, 5.236, -6.267], [3.039, 7.637, -5.067], [-0.002, 7.613, -5.069], [-3.038, 7.611, -5.068], [-1.519, 4.751, -4.484], [0.0, 10.878, -4.484], [1.519, 4.751, -4.484], [-1.519, 9.885, -4.196], [0.0, 3.757, -4.196], [1.519, 9.885, -4.196], [-1.519, 7.976, -3.866], [0.0, 1.848, -3.866], [1.519, 7.976, -3.866], [-1.519, 6.085, -3.178], [0.0, 12.213, -3.178], [1.519, 6.085, -3.178], [3.038, 8.141, -2.462], [0.0, 8.141, -2.462], [-3.038, 8.141, -2.462], [3.038, 6.251, -1.775], [0.0, 6.251, -1.775], [-3.038, 6.251, -1.775], [3.038, 4.341, -1.445], [0.0, 4.341, -1.445], [-3.038, 4.341, -1.445], [-1.519, 3.348, -1.156], [0.0, 9.476, -1.156], [1.519, 3.348, -1.156], [-1.519, 6.604, -0.616], [0.0, 0.476, -0.616], [1.519, 6.604, -0.616], [-1.519, 2.88, 0.616], [0.0, 9.008, 0.616], [1.519, 2.88, 0.616], [-1.519, 6.136, 1.156], [0.0, 0.008, 1.156], [1.519, 6.136, 1.156], [3.038, 5.143, 1.445], [0.0, 5.143, 1.445], [-3.038, 5.143, 1.445], [-1.519, 9.361, 1.775], [0.0, 3.233, 1.775], [1.519, 9.361, 1.775], [-1.519, 7.471, 2.462], [0.0, 1.343, 2.462], [1.519, 7.471, 2.462], [-1.519, 3.399, 3.178], [0.0, 9.527, 3.178], [1.519, 3.399, 3.178], [3.038, 7.636, 3.866], [0.0, 7.636, 3.866], [-3.038, 7.636, 3.866], [3.038, 5.727, 4.196], [0.0, 5.727, 4.196], [-3.038, 5.727, 4.196], [-1.519, 4.734, 4.484], [0.0, 10.861, 4.484], [1.519, 4.734, 4.484], [-1.518, 7.997, 5.07], [-0.003, 1.872, 5.066], [1.516, 7.971, 5.07], [-1.494, 4.263, 6.273], [-0.004, 10.378, 6.272], [1.53, 4.299, 6.299], [1.527, 7.515, 6.824], [-1.509, 7.548, 6.827], [0.005, 1.422, 6.822], [-3.032, 6.544, 7.169], [3.054, 6.554, 7.258], [0.005, 6.555, 7.27], [-3.035, 4.615, 7.339], [0.014, 4.62, 7.414], [3.043, 4.616, 7.411], [1.532, 8.874, 8.135], [0.004, 2.742, 8.189], [-1.503, 8.866, 8.192], [-1.485, 4.807, 8.8], [-0.019, 10.928, 8.795], [1.528, 4.79, 8.939], [-1.546, 2.981, 9.533], [0.047, 9.104, 9.542], [1.532, 2.949, 9.646], [-3.026, 7.164, 9.851], [-1.529, 6.14, 10.006], [-4.533, 6.152, 9.98], [0.023, 7.199, 10.127], [3.032, 7.205, 10.111], [1.525, 6.121, 10.215], [1.532, 9.53, 10.703], [-0.032, 3.126, 10.868], [-1.46, 9.249, 10.882], [-1.48, 5.802, 11.871], [-0.034, 11.948, 11.836], [1.522, 5.531, 11.955], [-0.779, 1.584, 12.048], [-0.712, 7.7, 12.094], [-3.051, 4.619, 12.25], [-0.059, 4.49, 12.321], [3.116, 4.508, 12.318], [-1.55, 2.967, 14.417], [-0.01, 9.204, 14.414], [-0.069, 4.887, 15.949], [4.451, 7.134, 16.172], [1.407, 7.348, 16.145], [1.452, 10.701, 16.684], [-1.766, 7.476, 16.199], [2.816, 4.518, 16.127], [-1.647, 2.464, 18.505], [3.481, 5.591, 18.849], [1.232, 3.334, 18.457], [-1.06, 5.642, 18.792], [-0.235, 8.642, 18.457]]}, "structure_relaxed_in_r2scan": {"lattice_angstrom": [[4.557, 6.128, 0.0], [-4.557, 6.128, 0.0], [-1.722, 2.409, 37.157]], "species": ["Mg", "Mg", "Mg", "Mg", "In", "In", "In", "In", "Mg", "Mg", "Mg", "Mg", "Mg", "Mg", "O", "O", "O", "O", "O", "O", "Ga", "O", "O", "Ga", "Ga", "O", "Ga", "Ga", "Ga", "O", "O", "O", "O", "O", "O", "Ga", "Ga", "Ga", "O", "O", "O", "Ga", "Ga", "Ga", "O", "O", "O", "O", "O", "O", "Ga", "Ga", "Ga", "O", "O", "O", "Ga", "Ga", "Ga", "O", "O", "O", "O", "O", "O", "Ga", "Ga", "Ga", "O", "O", "O", "Ga", "Ga", "Ga", "O", "O", "O", "O", "O", "O", "Ga", "Ga", "Ga", "O", "O", "O", "Ga", "Ga", "Ga", "O", "O", "O", "O", "O", "O", "Ga", "Ga", "Ga", "O", "O", "O", "Ga", "Ga", "Ga", "O", "O", "O", "O", "O", "O", "Ga", "Ga", "Ga", "O", "O", "O", "Ga", "Ga", "Ga", "O", "O", "O", "O", "O", "O", "Ga", "Ga", "Ga", "O", "Ga", "Ga", "O", "O", "Ga", "O", "O", "O", "O", "O", "O", "Mg", "Mg", "Mg", "Mg", "Mg", "In", "In", "In", "In", "Mg", "Mg", "Mg", "Mg", "In", "In", "In", "In", "In"], "cartesian_positions_angstrom": [[3.064, 7.831, -16.719], [3.066, 4.408, -16.712], [-1.512, 7.6, -15.072], [-1.525, 4.93, -16.708], [0.832, 9.44, -15.297], [0.729, 3.394, -15.253], [-4.292, 6.331, -14.637], [1.324, 6.368, -14.632], [-1.502, 2.489, -13.505], [-3.099, 4.971, -12.336], [0.071, 4.972, -12.342], [3.046, 5.011, -12.294], [0.154, 7.91, -12.328], [1.419, 1.781, -12.343], [-1.514, 3.849, -11.95], [-0.008, 9.879, -11.77], [1.536, 3.751, -11.771], [0.009, 6.348, -10.841], [-3.036, 6.349, -10.839], [3.043, 6.124, -10.667], [-1.516, 3.298, -10.176], [1.516, 8.434, -9.955], [0.007, 2.308, -9.946], [-0.006, 9.476, -9.974], [1.529, 3.346, -9.975], [-1.516, 8.443, -9.848], [-1.514, 6.528, -9.607], [1.539, 6.537, -9.587], [-0.01, 0.411, -9.589], [-1.517, 4.674, -8.902], [0.027, 10.833, -8.767], [1.497, 4.704, -8.767], [-0.006, 6.742, -8.146], [-3.028, 6.743, -8.145], [3.039, 6.752, -8.104], [-3.036, 4.882, -7.412], [-0.0, 4.881, -7.412], [3.039, 4.911, -7.363], [0.007, 2.954, -7.14], [1.514, 9.082, -7.143], [-1.518, 9.096, -7.116], [-0.002, 8.074, -6.822], [-3.033, 8.074, -6.822], [3.039, 8.094, -6.814], [-1.518, 5.206, -6.271], [0.011, 11.369, -6.241], [1.509, 5.241, -6.242], [3.038, 7.64, -5.035], [-0.001, 7.63, -5.04], [-3.036, 7.63, -5.039], [-1.519, 4.751, -4.484], [0.0, 10.878, -4.484], [1.519, 4.751, -4.484], [-1.519, 9.885, -4.196], [0.0, 3.757, -4.196], [1.519, 9.885, -4.196], [-1.519, 7.976, -3.866], [0.0, 1.848, -3.866], [1.519, 7.976, -3.866], [-1.519, 6.085, -3.178], [0.0, 12.213, -3.178], [1.519, 6.085, -3.178], [3.038, 8.141, -2.462], [0.0, 8.141, -2.462], [-3.038, 8.141, -2.462], [3.038, 6.251, -1.775], [0.0, 6.251, -1.775], [-3.038, 6.251, -1.775], [3.038, 4.341, -1.445], [0.0, 4.341, -1.445], [-3.038, 4.341, -1.445], [-1.519, 3.348, -1.156], [0.0, 9.476, -1.156], [1.519, 3.348, -1.156], [-1.519, 6.604, -0.616], [0.0, 0.476, -0.616], [1.519, 6.604, -0.616], [-1.519, 2.88, 0.616], [0.0, 9.008, 0.616], [1.519, 2.88, 0.616], [-1.519, 6.136, 1.156], [0.0, 0.008, 1.156], [1.519, 6.136, 1.156], [3.038, 5.143, 1.445], [0.0, 5.143, 1.445], [-3.038, 5.143, 1.445], [-1.519, 9.361, 1.775], [0.0, 3.233, 1.775], [1.519, 9.361, 1.775], [-1.519, 7.471, 2.462], [0.0, 1.343, 2.462], [1.519, 7.471, 2.462], [-1.519, 3.399, 3.178], [0.0, 9.527, 3.178], [1.519, 3.399, 3.178], [3.038, 7.636, 3.866], [0.0, 7.636, 3.866], [-3.038, 7.636, 3.866], [3.038, 5.727, 4.196], [0.0, 5.727, 4.196], [-3.038, 5.727, 4.196], [-1.519, 4.734, 4.484], [0.0, 10.861, 4.484], [1.519, 4.734, 4.484], [-1.517, 7.984, 5.043], [-0.003, 1.858, 5.043], [1.519, 7.972, 5.042], [-1.508, 4.26, 6.252], [-0.013, 10.383, 6.248], [1.516, 4.286, 6.278], [1.518, 7.529, 6.82], [-1.52, 7.552, 6.828], [-0.003, 1.427, 6.827], [-3.041, 6.536, 7.102], [3.039, 6.55, 7.191], [-0.003, 6.551, 7.193], [-3.041, 4.611, 7.353], [0.004, 4.613, 7.421], [3.031, 4.61, 7.415], [1.516, 8.878, 8.122], [-0.02, 2.75, 8.166], [-1.506, 8.877, 8.162], [-1.492, 4.819, 8.778], [-0.032, 10.943, 8.767], [1.516, 4.797, 8.907], [-1.551, 2.989, 9.554], [0.021, 9.113, 9.553], [1.515, 2.956, 9.677], [-3.042, 7.169, 9.806], [-1.542, 6.148, 10.013], [-4.547, 6.153, 9.988], [0.009, 7.208, 10.104], [3.016, 7.211, 10.091], [1.513, 6.119, 10.218], [1.513, 9.565, 10.672], [-0.046, 3.133, 10.864], [-1.482, 9.263, 10.855], [-1.492, 5.802, 11.833], [-0.042, 11.931, 11.803], [1.511, 5.503, 11.927], [-0.804, 1.55, 12.08], [-0.703, 7.683, 12.103], [-3.055, 4.611, 12.302], [-0.082, 4.503, 12.399], [3.108, 4.504, 12.376], [-1.61, 2.901, 14.404], [-0.041, 9.107, 14.437], [-0.091, 4.809, 15.938], [4.454, 6.744, 15.625], [1.465, 7.251, 16.279], [1.467, 10.544, 16.743], [-1.777, 7.289, 16.063], [2.756, 4.364, 16.24], [-1.411, 2.494, 18.561], [3.831, 5.751, 18.745], [1.369, 3.862, 18.962], [-1.092, 5.739, 18.814], [-0.33, 8.636, 18.497]]}}], "notes_on_the_results": {"notes": ["in cell 1 one or more of the contact's atoms have at least four O neighbours, as in their oxide, which the mixed layer's thickness can miss; the barrier is that of this reacted interface", "in cells 1, 2 and 3 the two interfaces together hold much more O than the semiconductor's formula gives, as the search could add and remove atoms; a real contact with less O to draw on could have another barrier", "at electron barriers under 0.31 eV the Fermi level is inside r²SCAN's own conduction band, whose electrons may hold the barrier up", "in 1 of its 3 cells the two crystals have mixed, so the interface isn't abrupt: the barrier there is that of the mixed layer found, and not of the contact's own crystal and face, and the interface energy includes the heat of that reaction, as far as this thin cell and short search let it go", "the search could add or remove atoms at the chemical potentials given, as if from a reservoir, and the interface energy includes what that gained; had the two crystals been their only source, with pure elements left over, the same cells would give −0.88 J/m², or less if those elements reacted in turn", "the valence edge is the highest level on the k-mesh, without spin–orbit coupling, so the gap and the hole barrier may be a little over this method's converged values"]}, "run_times": ["structure search with the learned potential PET-MAD, 3 runs (158 to 225 atoms): 647 to 846 s each on 16 vCPUs (AMD EPYC, Intel Xeon).", "r²SCAN relaxation, 3 runs (158 to 225 atoms): 228 to 731 s each on 16 vCPUs (Intel Xeon).", "r²SCAN single point (225 atoms): 1,617 s on 16 vCPUs (Intel Xeon).", "r²SCAN single point, 2 runs (158 to 165 atoms): 164 to 249 s each on 16 vCPUs (Intel Xeon)."]}